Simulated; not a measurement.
{"formula": "Ho2O2(SO4)", "space_group": "C2/c", "property": "Seebeck coefficient against doping and temperature", "of": {"carriers": "holes"}, "method": {"name": "Boltzmann equation at a constant relaxation time, on r²SCAN's bands with spin–orbit coupling", "program": "VASP 6.6.1 and BoltzTraP2 26.3.1", "known_error": "In our only tests with gaps over 1 eV in r²SCAN, on three oxides and TiCoSb, whose gaps reach 2.2 eV, it fell short of all 14 measured coefficients, typically by a third."}, "notes": ["The bands are VASP's, with its own PAW files, since our DFT code can't give spin–orbit coupling with the PAW files that we made to hold 4f in the core. So their gap without the coupling can differ from the ground state's.", "BoltzTraP2 interpolated the bands from 320 k-points that symmetry leaves distinct, and misses further points near the edges by about 2 meV.", "Each mass is that of one parabolic band with as many holes and the same conductivity or Seebeck coefficient.", "While one sign of carrier conducts, the coefficient depends on how the relaxation time changes with energy, and not on its length. The second set of values has scattering in proportion to the density of states, which in doped crystals missed measurements by more, nearly always falling short, and sometimes had the wrong sign.", "Doping only moves the Fermi level in the static crystal's bands, which is crude at 10²¹ per cm³. Phonon drag and polarons are left out, and whether the crystal can be so doped or so heated isn't calculated.", "The remaining notes are on the crystal's structure and ground state.", "Ho is calculated as trivalent, with its 4f electrons held in the core, so their moment and levels are left out. Its PAW file is pslibrary's, regenerated with an added f projector that was set by agreement with VASP.", "The gap in r²SCAN is usually too narrow, but the 4f levels that are left out, above all Pr's and Tb's, can really lie inside a wide gap, and make the real one narrower still."], "caution": "Some of these results are doubtful; see the notes after them.", "values": {"net_doping_per_cm3": [1e+18, 1e+19, 1e+20, 1e+21], "seebeck_coefficient_microvolt_per_K": {"300 K": [783, 585, 386, 190], "600 K": [831, 633, 434, 234], "900 K": [850, 652, 453, 253]}, "seebeck_coefficient_with_scattering_by_density_of_states_microvolt_per_K": {"300 K": [760, 561, 364, 171], "600 K": [823, 625, 426, 229], "900 K": [851, 653, 454, 256]}, "seebeck_coefficient_by_axis_microvolt_per_K": {"best conducting": {"300 K": [783, 584, 386, 190], "600 K": [831, 632, 434, 234], "900 K": [849, 650, 452, 251]}, "second": {"300 K": [784, 585, 387, 190], "600 K": [830, 632, 433, 234], "900 K": [851, 652, 454, 254]}, "third": {"300 K": [779, 581, 384, 201], "600 K": [872, 674, 476, 281], "900 K": [921, 724, 526, 329]}}, "conductivity_over_relaxation_time_1e18_per_ohm_m_s": {"300 K": [0.012, 0.12, 1.1, 11], "600 K": [0.0095, 0.095, 0.95, 9.2], "900 K": [0.0078, 0.078, 0.78, 7.6]}, "conductivity_over_relaxation_time_by_axis_1e18_per_ohm_m_s": {"best conducting": {"300 K": [0.02, 0.2, 2.0, 20], "600 K": [0.017, 0.17, 1.7, 16], "900 K": [0.014, 0.14, 1.4, 13]}, "second": {"300 K": [0.014, 0.14, 1.4, 14], "600 K": [0.012, 0.12, 1.2, 11], "900 K": [0.0095, 0.095, 0.95, 9.2]}, "third": {"300 K": [0.00028, 0.0028, 0.027, 0.25], "600 K": [0.00026, 0.0026, 0.026, 0.26], "900 K": [0.00028, 0.0028, 0.028, 0.29]}}, "fermi_level_below_the_valence_band_top_eV": {"300 K": [-0.18, -0.12, -0.06, 0.01], "600 K": [-0.4, -0.29, -0.17, -0.04], "900 K": [-0.64, -0.47, -0.29, -0.1]}, "conductivity_mass_in_electron_masses": {"300 K": [2.4, 2.4, 2.5, 2.5], "600 K": [3.0, 3.0, 3.0, 3.1], "900 K": [3.6, 3.6, 3.6, 3.7]}, "seebeck_mass_in_electron_masses": {"300 K": [9.4, 9.4, 9.4, 8.8], "600 K": [6.8, 6.8, 6.8, 6.4], "900 K": [5.3, 5.3, 5.3, 5.0]}, "highest_power_factor_over_relaxation_time_1e10_W_per_m_K2_s": {"300 K": 40, "600 K": 50, "900 K": 48}, "doping_at_that_power_factor_per_cm3": {"300 K": 1e+21, "600 K": 1e+21, "900 K": 1e+21}, "seebeck_coefficient_at_that_power_factor_microvolt_per_K": {"300 K": 190, "600 K": 234, "900 K": 253}, "gap_of_these_bands_eV": 6.07}, "structure": {"cell": {"a": 13.266, "b": 4.13, "c": 7.959, "beta": 108.04}, "sites": [["Ho", "8f", 0.1718, 0.0098, 0.0847], ["S", "4e", 0, 0.4449, 0.25], ["O", "8f", 0.0003, 0.2313, 0.4007], ["O", "8f", 0.0957, 0.3537, 0.7989], ["O", "8f", 0.245, 0.4801, 0.6229]], "relaxed_in": "r²SCAN", "starting_structure": "a calculated one from the Open Quantum Materials Database"}, "ground_state": {"method": "r²SCAN", "program": "our DFT code", "energy_above_hull_meV_per_atom": 0, "magnetic_order_without_4f_moments": "none"}, "notes_on_the_results": {"notes": ["The bands have a gap of 6.07 eV, against a gap of 6.09 eV without spin–orbit coupling. The 4f electrons of Ho are held in the core. That leaves out their moments, which would scatter the carriers, and their levels, which may lie in the gap and trap them.", "Within 0.3 eV of their top, the valence bands have maxima at a point near k = (0.76, 0.26, −0.37) (2 valleys), at a point near k = (0.37, 0.23, −0.5) (2 valleys, 0.01 eV lower), at Γ (one valley, 0.07 eV lower), at Γ (one valley, 0.20 eV lower) and further off at other points. Here k is in the reciprocal axes of the conventional cell. Valleys with a barrier of under 15 meV between them count as one.", "The values without an axis are for grains of all orientations side by side. In so low a symmetry the axes are the conductivity's principal ones, which are found anew at each doping and temperature. It can conduct under 5% as well along the third as it does at best, so the coefficient there is of little use.", "The highest power factor is sought among the dopings of 10¹⁷ to 10²¹ per cm³ that give the coefficient the carriers' own sign, and leave the Fermi level within 0.5 eV of the gap. At 300, 600 and 900 K it is still rising at one of those limits."]}, "run_times": {"this_property": ["VASP, r²SCAN single point (18 atoms, 30 k-points, light settings): 2.3 min on 4 vCPUs (AMD EPYC).", "VASP, r²SCAN single point (18 atoms, 108 k-points): 1.7 min on 16 vCPUs (Intel Xeon).", "VASP, r²SCAN single point with band energies (18 atoms, 60 k-points, bands at 109 k-points): 5.6 min on 16 vCPUs (AMD EPYC).", "VASP, r²SCAN+SOC single point with band energies, 3 runs (18 atoms, 60 k-points): from 34 min (bands at 58 k-points) to 91 min (bands at 151 k-points) on 16 vCPUs (AMD EPYC), summing to 3.4 h.", "BoltzTraP2, band interpolation and Boltzmann transport (18 atoms, 32 bands, 320 irreducible k-points): 5 s on 4 vCPUs (AMD EPYC).", "BoltzTraP2, band interpolation and search for valleys (18 atoms, 32 bands, 320 irreducible k-points): 2 s on 4 vCPUs (AMD EPYC).", "Together these used 57 vCPU-hours."]}}